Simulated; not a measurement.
{"formula": "Cs3RuF6", "space_group": "C2/m", "property": "refractive index and optical absorption", "method": {"name": "r²SCAN by independent particles, moved to HSE06's gap, without excitons, local fields, phonons or spin–orbit coupling", "program": "dft", "known_error": "We have no test on magnets, and in our tests on 54 other crystals with direct gaps over 1.2 eV, it missed the refractive index measured below the gap by 3% on average."}, "notes": ["The onsets share the error of HSE06's gap. In our one test on a magnet of a 4d or 5d metal HSE06's gap was about 2 eV wider than the measured one, and in 44 magnetic insulators of 3d metals it missed by 0.7 eV on average.", "Coordinates of k are in the reciprocal axes of the conventional cell.", "The remaining notes are on the crystal's structure and ground state.", "r²SCAN can choose the wrong magnetic order, or give one to a crystal that really has none."], "caution": "Some of these results are doubtful; see the notes after them.", "structure": {"cell": {"a": 11.371, "b": 6.531, "c": 6.947, "beta": 123.33}, "sites": [["Cs", "2a", 0, 0, 0], ["Cs", "4i", 0.2379, 0, 0.7309], ["Ru", "2d", 0, 0.5, 0.5], ["F", "4i", 0.3, 0, 0.2295], ["F", "8j", 0.0447, 0.2825, 0.3441]], "relaxed_in": "r²SCAN", "starting_structure": "a calculated one from the Alexandria database"}, "values": {"refractive_index_at_long_wavelengths": 1.55, "electronic_permittivity": 2.39, "refractive_index_at_589_nm": 1.56, "birefringence_at_long_wavelengths": 0.006, "birefringence_at_589_nm": 0.007, "abbe_number": 48, "onset_of_direct_absorption_at_1_per_μm_eV": 2.81, "onset_above_band_gap_eV": 0.04, "onset_of_direct_absorption_at_10_per_μm_eV": 7.25, "direct_absorption_at_589_nm_per_μm": 0, "efficiency_of_an_ideal_solar_cell_0.5_μm_thick_by_direct_absorption_percent": 1.1}, "ground_state": {"method": "r²SCAN", "program": "dft", "energy_above_hull_meV_per_atom": 13, "magnetic_order": "ferromagnetic", "kind_of_order_is_decided_in_this_method": false}, "notes_on_the_results": {"notes": ["Every transition is moved up by 1.90 eV, which makes the least direct gap 2.79 eV, as in HSE06. The band gap in HSE06 is 2.76 eV, and without phonons nothing is absorbed between the two.", "The transition across r²SCAN's least direct gap, at the zone-boundary point k = (1, 0, 0), is forbidden or nearly so: its Kane energy 2|p|²/m is under 0.01 eV. No transition at that point up to 3.0 eV higher has a mean Kane energy of 1 eV.", "The polarisations' onsets lie close together: their spread, from where one reaches 1 per μm to where all do, is 0.01 eV.", "Up to 10 eV, the mean ε₂, smoothed by 0.1 eV, has peaks of 1.2 at 7.4 eV and 2.4 at 9.2 eV.", "Sunlight (AM1.5G) offers 3.4 mA/cm² above the band gap of 2.76 eV, of which a film 500 nm thick on a mirror, with no reflection at its front, absorbs 0.5. With only the radiative loss of a perfect absorber with that gap, a film's efficiency would be 1.1%. That is as uncertain as the absorption near the edge.", "The shift exceeds the gap that it corrects, so the strength of the absorption near the edge is uncertain. Where that absorption is strong, the index is uncertain too, even at long wavelengths. In a magnet one shift for all transitions is crude, and those within an ion's own shell, which colour many such crystals, are missing.", "The remaining notes are on the crystal's structure and ground state.", "Learned potentials relaxed some other structures of this formula and put them higher, and DFT didn't calculate them, so one may still be lower.", "The magnetic order is undecided, since the lowest states are too close to rank with confidence.", "Without a U, the gap in r²SCAN of a compound with moments on an open d shell can be several times too narrow.", "The ground state leaves out spin–orbit coupling, which is strong on Ru, and can change or remove the moments, and with them the order and any gap."]}, "run_times": {"this_property": ["HSE06 single point with band energies (10 atoms, 36 k-points, bands at 3 k-points, spin-polarised): 21 s on 16 vCPUs (AMD EPYC).", "r²SCAN single point with independent-particle optics (10 atoms, 196 k-points, 90 bands, k·p interpolation between the k-points, spin-polarised): 37 s on 16 vCPUs (Intel Xeon).", "r²SCAN single point with independent-particle optics (10 atoms, 196 k-points, 1 k-point for the optics, 20 empty bands, spin-polarised): 17 s on 16 vCPUs (AMD EPYC).", "Together these used 20 vCPU-minutes."]}}